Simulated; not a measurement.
{"material": "CuGa2", "structure_type": "space group P4/mmm", "space_group": "P4/mmm (123)", "method": "Plane-wave PAW DFT, on a perfect, fully ordered crystal. r²SCAN, PBEsol and RPBE each relaxed it at 0 K within its space group, and searched its primitive cell for a lower electronic or magnetic state. Each keeps its own lattice. The main method is r²SCAN, whose lattice and moments any further method takes, with no such search. Spin–orbit coupling is left out unless it's named. Each film or square line is a flawless single crystal at 295 K, with the bulk's bands, and with walls that are assumed to scatter every electron diffusely. Grain boundaries, liners, surface states and confinement are left out, so the narrowest widths only show that model's limit. It's solved in the relaxation-time approximation, in which each state takes the transport time of the nearest patch of the Fermi surface in the bulk's full Boltzmann solution for scattering by phonons. A mean is over 192 evenly spread orientations, as for long grains in series.", "lab_check": "This model passed its lab check on elemental metals' films. With diffuse faces the main method differed from 16 measured rises in resistivity of thin single-crystal films, of 6 elemental metals and nearly all from one laboratory, by 39% on average (12 too low), where our limit for passing is 50%, and gave about half of the one magnet's. It differed from 12 less certain values by a factor of 1.5 on average. An earlier study of this model missed a stricter limit on more films. Lines are unchecked. No compound has a firm check.", "conventional_cell_by_method": {"r²SCAN": {"a_A": 2.8161, "c_A": 5.7417}, "PBEsol": {"a_A": 2.8019, "c_A": 5.7466}, "RPBE": {"a_A": 2.8938, "c_A": 5.9133}}, "primitive_cell_in_r²SCAN": {"vectors_A": [[2.8161, 0.0, 0.0], [0.0, 2.8161, 0.0], [0.0, 0.0, 5.7417]], "fractional_sites": [["Cu", 0.0, 0.0, 0.0], ["Ga", 0.5, 0.5, 0.2832], ["Ga", 0.5, 0.5, 0.7168]]}, "largest_difference_from_a_fuller_solution_on_the_Cartesian_axes_at_5_to_20_nm_percent": {"r²SCAN": 1.3, "PBEsol": 1.2, "RPBE": 1.0}, "widths_nm": [2, 3, 4, 5, 7, 10, 15, 20, 30, 50], "mean_resistivity_uohm_cm": {"r²SCAN": {"bulk": 7.4, "film": [29.5, 22.9, 19.5, 17.3, 14.6, 12.5, 10.8, 9.91, 9.02, 8.32], "line": [58.6, 41.8, 33.3, 28.1, 22.2, 17.7, 14.2, 12.4, 10.6, 9.24]}, "PBEsol": {"bulk": 7.05, "film": [28.1, 21.8, 18.5, 16.4, 13.9, 11.9, 10.3, 9.44, 8.59, 7.93], "line": [55.8, 39.8, 31.7, 26.8, 21.1, 16.8, 13.5, 11.8, 10.1, 8.8]}, "RPBE": {"bulk": 9.05, "film": [30.7, 24.2, 20.7, 18.5, 15.9, 13.9, 12.2, 11.4, 10.5, 9.9], "line": [57.5, 41.5, 33.5, 28.6, 22.9, 18.6, 15.3, 13.6, 12.0, 10.7]}}, "least_and_most_of_the_orientations_tried_in_r²SCAN_uohm_cm": {"film": {"5 nm": [12.1, 21.6], "10 nm": [9.35, 15.8], "20 nm": [7.84, 12.5]}, "line": {"5 nm": [18.0, 34.5], "10 nm": [12.3, 21.7], "20 nm": [9.32, 15.4]}}, "by_top_face_in_r²SCAN_uohm_cm": {"(001), with the current along [100]": {"film": {"5 nm": 12.1, "10 nm": 9.35, "20 nm": 7.84}, "line": {"5 nm": 18.1, "10 nm": 12.3, "20 nm": 9.35}}, "(001), with the current at right angles to [100]": {"film": {"5 nm": 12.1, "10 nm": 9.35, "20 nm": 7.84}, "line": {"5 nm": 18.1, "10 nm": 12.3, "20 nm": 9.35}}, "(100), with the current along [010]": {"film": {"5 nm": 13.1, "10 nm": 9.79, "20 nm": 8.04}, "line": {"5 nm": 18.0, "10 nm": 12.3, "20 nm": 9.34}}, "(100), with the current at right angles to [010]": {"film": {"5 nm": 21.6, "10 nm": 15.8, "20 nm": 12.5}, "line": {"5 nm": 33.1, "10 nm": 21.5, "20 nm": 15.4}}, "(110), with the current along [1-10]": {"film": {"5 nm": 17.1, "10 nm": 12.0, "20 nm": 9.13}, "line": {"5 nm": 25.7, "10 nm": 15.8, "20 nm": 10.8}}, "(110), with the current at right angles to [1-10]": {"film": {"5 nm": 19.9, "10 nm": 15.1, "20 nm": 12.3}, "line": {"5 nm": 33.0, "10 nm": 21.4, "20 nm": 15.3}}, "(101), with the current along [010]": {"film": {"5 nm": 12.5, "10 nm": 9.54, "20 nm": 7.94}, "line": {"5 nm": 18.0, "10 nm": 12.3, "20 nm": 9.32}}, "(101), with the current at right angles to [010]": {"film": {"5 nm": 20.4, "10 nm": 15.0, "20 nm": 11.9}, "line": {"5 nm": 33.9, "10 nm": 21.2, "20 nm": 14.8}}, "(111), with the current along [1-10]": {"film": {"5 nm": 17.1, "10 nm": 11.9, "20 nm": 9.09}, "line": {"5 nm": 25.9, "10 nm": 15.9, "20 nm": 10.9}}, "(111), with the current at right angles to [1-10]": {"film": {"5 nm": 21.4, "10 nm": 15.4, "20 nm": 12.2}, "line": {"5 nm": 33.8, "10 nm": 21.3, "20 nm": 15.0}}}, "mean_resistivity_of_a_10_nm_line": {"range_across_methods_as_percent_of_their_mean": 10.0, "over_copper's_in_the_same_functional": {"r²SCAN": 2.18, "PBEsol": 2.1, "RPBE": 2.15}}, "mean_resistivity_of_a_5_nm_line": {"range_across_methods_as_percent_of_their_mean": 6.3, "over_copper's_in_the_same_functional": {"r²SCAN": 1.94, "PBEsol": 1.87, "RPBE": 1.85}}, "run_times": ["r²SCAN relaxation of the crystal, with a search for lower electronic states, in the DFT code (3 atoms): 26 s on 32 vCPUs (AMD EPYC).", "PBEsol relaxation of the crystal, with a search for lower electronic states, in the DFT code (3 atoms): 52 s on 32 vCPUs (Intel Xeon).", "RPBE relaxation of the crystal, with a search for lower electronic states, in the DFT code (3 atoms): 56 s on 32 vCPUs (Intel Xeon).", "r²SCAN phonons and phonon-limited resistivity, in the DFT code (3 atoms): 539 s on 32 vCPUs (Intel Xeon).", "PBEsol phonons and phonon-limited resistivity, in the DFT code (3 atoms): 334 s on 32 vCPUs (Intel Xeon).", "RPBE phonons and phonon-limited resistivity, in the DFT code (3 atoms): 54 s on one H100."]}